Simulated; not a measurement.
{"formula": "FeAl2O4", "space_group": "I4_1/amd", "property": "Bader charges", "method": {"name": "r²SCAN+U (U = 2.5 eV on Fe), with Bader's analysis of the density", "program": "our DFT code", "known_error": "In our tests on over 100 crystals, our DFT code's and VASP's mean charges of an element differed by 0.01 e in the median, and by about 0.3 e at most, in perchlorates, where our DFT code's match a calculation with all the electrons."}, "notes": ["A Bader charge is not an oxidation state: in a salt it's usually smaller, and in an alloy it also counts how the atoms share the space.", "Our own script averages the atoms' charges, and gives any maximum of the density on a bond between two like atoms of a non-metal or metalloid to those atoms.", "The remaining notes are on the crystal's structure and ground state.", "In our tests on oxides, the gap in r²SCAN with a U missed measured ones by 0.5 eV on average, and was about as often too wide as too narrow.", "r²SCAN+U can choose the wrong magnetic order, or give one to a crystal that really has none.", "With a U, an order of the d orbitals can distort a crystal far more than it really does."], "caution": "The crystal's structure or ground state is in some doubt; see the notes after the results.", "values": {"mean_charges_e": {"Fe": 1.43, "Al": 2.58, "O": -1.65}, "mean_basin_volumes_Å3": {"Fe": 10.9, "Al": 3.2, "O": 12.6}}, "structure": {"origin_choice": 2, "cell": {"a": 5.716, "c": 8.294}, "sites": [["Fe", "4a", 0, 0.75, 0.125], ["Al", "8d", 0, 0, 0.5], ["O", "16h", 0, 0.0284, 0.2682]], "relaxed_in": "r²SCAN+U (U = 2.5 eV on Fe)", "starting_structure": "a calculated one from the Materials Project"}, "ground_state": {"method": "r²SCAN+U", "program": "our DFT code", "energy_above_hull_meV_per_atom": 0, "magnetic_order": "antiferromagnetic"}, "notes_on_the_results": {"notes": ["The remaining notes are on the crystal's structure and ground state.", "The crystal's relaxation began in space group Fd-3m with 14 atoms in the primitive cell, and didn't keep that symmetry.", "The lowest calculated mixture of competing phases rests on the fitted energy of Fe, with which that metal's compounds are usually off by 0.1 eV for each of its atoms, and seldom by over 0.3. Alloys and other metal-rich compounds of Fe are left out in r²SCAN+U, and one of them might lower the mixture."]}, "run_times": {"this_property": ["Our DFT code, r²SCAN+U single point with Bader charges (14 atoms, 7×7×7 k-mesh, spin-polarised): 50 s on 4 vCPUs (AMD EPYC)."]}}